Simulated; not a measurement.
{"formula": "Mg4CdS5", "space_group": "I-4m2", "property": "point defect", "of": {"defect": "S on Cd's site"}, "method": {"name": "r²SCAN supercell at one k-point, searched from several starting structures in PBEsol, corrected for its size, and set against HSE06's band edges", "program": "VASP 6.6.1, with our DFT code for the band edges and the permittivity, and pydefect 0.10.1 for the correction", "known_error": "This sort of defect wasn't checked systematically, but donors' levels deeper than 0.1 eV were 0.4 eV from measured ones on average, and anion vacancies' 0.6 eV; formation energies were 0.5 eV off for Schottky and Frenkel pairs, nearly all in halides, and a like calculation of neutral oxygen vacancies was 0.8 eV off."}, "notes": ["Charges from +4 to −2 were calculated, in a supercell of 90 atoms whose images lie 12.1 Å apart. There, at one mean-value k-point, away from Γ, VASP relaxed 21 defect structures with PBEsol, and then, with r²SCAN, the best at each charge that the defect held. A relaxation stops, often at its first step in the second functional, once it is predicted to gain under 4 meV more in the first or 8 meV in the second, and that gain is counted. One that runs out of steps may have up to 50 meV left. The size correction (after Kumagai and Oba) uses a static permittivity of 6.7 to 6.8 by axis.", "The remaining notes are on the crystal's structure and ground state.", "The gap in r²SCAN is typically 20 to 30% too narrow, by our tests."], "caution": "Some of these results are doubtful; see the notes after them.", "values": {"host_band_gap_eV": 3.74, "stable_charges": [2, 1, 0, -1, -2], "transition_levels": [{"charges": "+2/+1", "above_valence_band_eV": 0.35, "below_conduction_band_eV": 3.38}, {"charges": "+1/0", "above_valence_band_eV": 1.09, "below_conduction_band_eV": 2.65}, {"charges": "0/-1", "above_valence_band_eV": 2.27, "below_conduction_band_eV": 1.46}, {"charges": "-1/-2", "above_valence_band_eV": 2.46, "below_conduction_band_eV": 1.28}], "formation_energy_with_fermi_level_at_valence_band_top_eV": {"+3": 1.05, "+2": 0.8, "+1": 1.15, "0": 2.24, "-1": 4.51, "-2": 6.98}, "formation_energy_with_fermi_level_in_mid_gap_eV": 2.24, "growth_for_these_energies": {"favours_the_defect": "most", "chemical_potentials_from_elements_at_0_K_eV": {"S": 0.0, "Cd": -1.62}, "in_equilibrium_with": ["the phases into which the crystal would decompose, in its place", "elemental S", "solid CdS from the Materials Project"]}, "opposite_growth": {"chemical_potentials_from_elements_at_0_K_eV": {"S": -1.62, "Cd": 0.0}, "in_equilibrium_with": ["the phases into which the crystal would decompose, in its place", "elemental Cd", "solid CdS from the Materials Project"], "adds_to_formation_energy_eV": 3.24}, "unpaired_electrons": {"+2": 0, "+1": 1, "0": 0, "-1": 1, "-2": 0}, "capture_of_a_carrier": {"charge_before": -1, "captures": "hole", "zero_phonon_line_eV": 2.27, "relaxation_energy_eV": 1.01, "mean_phonon_energy_meV": 24, "huang_rhys_factor": 41.5, "classical_barrier_to_nonradiative_capture_eV": 0.4, "emission_peak_if_radiative_eV": 1.27, "emission_width_at_300_K_eV": 0.56}}, "structure": {"cell": {"a": 4.037, "c": 28.479}, "sites": [["Mg", "4e", 0, 0, 0.2009], ["Mg", "4e", 0, 0, 0.3974], ["Cd", "2a", 0, 0, 0], ["S", "2c", 0, 0.5, 0.25], ["S", "4f", 0, 0.5, 0.054], ["S", "4f", 0, 0.5, 0.6518]], "relaxed_in": "r²SCAN", "starting_structure": "a calculated one, made by putting other elements into a structure from the Materials Project or the Crystallography Open Database and relaxing it with the learned potential PET-OMat"}, "ground_state": {"method": "r²SCAN", "program": "our DFT code", "energy_above_hull_meV_per_atom": 27, "magnetic_order": "none"}, "notes_on_the_results": {"notes": ["Aligned by the mean electrostatic potential, HSE06's valence-band top lies 0.43 eV below r²SCAN's, and its conduction-band bottom 0.06 eV above r²SCAN's, whose gap is 3.25 eV with the supercell's settings. Unless it is said below, a deep level stays put while those edges move, so its depth changes by that edge's shift.", "At a charge of +2, it has 3 S at 2.18 to 2.25 Å, where Cd had 4 S at 2.54 Å (of which 1 S is now 2.75 Å away). At a charge of +1, with one unpaired electron and 87% of the atoms' spin on three S, it has 2 S at 2.16 Å, where Cd had 4 S at 2.54 Å (of which 2 S are now 2.79 to 2.98 Å away), and lies 0.5 Å off the site. At a charge of 0, it has 3 S at 2.31 to 2.49 Å, where Cd had 4 S at 2.54 Å (of which 1 S is now 3.34 Å away), and lies 0.9 Å off the site. At a charge of −1, with one unpaired electron and 57% of the atoms' spin on one S, it has 2 S at 2.21 to 2.48 Å, where Cd had 4 S at 2.54 Å (of which 2 S are now 3.12 to 3.54 Å away), and lies 1.2 Å off the site. At a charge of −2, it has 1 S at 2.17 Å and 2 Mg at 2.50 Å, where Cd had 4 S at 2.54 Å (of which 3 S are now 2.84 to 3.78 Å away), and lies 1.8 Å off the site, and one S atom has moved 1.1 Å away from the defect's site.", "These energies put the crystal 27 meV per atom above its competing phases of other formulas, which is within the functional's error, so it is taken as level with them, which narrows the chemical potentials' range or fixes them.", "At a charge of −1 the defect can capture a hole from the valence-band top, which frees 2.27 eV. The atoms then move, by 5.0 amu^½ Å in mass-weighted distance, and give 1.01 eV to phonons, so the emission peaks at 1.27 eV. Of that relaxation, 0.14 eV is the correction for the cell's size, mostly for the ions' polarisation beyond it. The motion and its forces are only those within the cell. By the forces that set off that motion, the phonons' mean energy is 24 meV, and so the Huang–Rhys factor is 41. That makes the band 0.37 eV wide at half its height in the cold, and 0.56 eV at 300 K. The two states' parabolas cross 0.40 eV up, which is the classical barrier to capture without light. Any error in HSE06's gap passes into these energies. Stiff modes rule the phonons' mean energy, so the Huang–Rhys factor is a lower bound. In our tests in GaN, this method's emission peaks were 0.15 to 0.9 eV too low.", "With the Fermi level at the valence-band top, the formation energy is 2.21 eV at a charge of +4. By these runs that charge is never stable, and in a larger cell the defect may not keep it.", "With the Fermi level less than 0.25 eV below the conduction-band bottom its energy is below zero, so it would form until it had pushed the Fermi level back.", "At a charge of +3, where it isn't stable, the last carriers may be the band's own, which only so small a cell holds near the defect. The size correction reaches 2.0 eV, so the energy at a charge of +3 is less sure. The level (+2/+1) lies inside r²SCAN's own valence band, and would leave the gap if it moved with that edge to HSE06's. The charge −1 is stable by only 0.09 eV, which is within this method's error, so it may not be stable at all. Only the nearest neighbours are listed, so longer bonds may be left out. HSE06 often makes so wide a gap too narrow, by a few tenths of an eV or, in the widest, by over 2 eV, so levels may lie further from one edge or both than is given, and one just inside the true gap may be missed. The edges' error also passes into the formation energies of charged states, and of those with a shallow or localised carrier.", "The remaining notes are on the crystal's structure and ground state.", "Another structure of this formula, one from Alexandria in space group P3m1, lies 6 meV per atom below the crystal."]}, "run_times": {"this_property": ["Our DFT code, r²SCAN single point (10 atoms, 49 k-points): 7 s on 4 vCPUs (AMD EPYC).", "Our DFT code, HSE06 single point (10 atoms, 25 k-points): 17 s on 16 vCPUs (AMD EPYC).", "Our DFT code, r²SCAN single point with band energies (10 atoms, 81 k-points, bands at 4 k-points): 8 s on 4 vCPUs (AMD EPYC).", "Our DFT code, r²SCAN DFPT Γ-point phonons, permittivity and Born charges with their ground state (10 atoms, 49 k-points, further k-points of its own for the field's response): 24 s on 16 vCPUs (AMD EPYC).", "pydefect, finite-size charge corrections, 24 runs: 2 to 4 s each on 4 vCPUs, summing to 59 s.", "Its runs, timed or not, include those on the perfect crystal, and any on an element, but not those behind its hull of competing phases."]}}